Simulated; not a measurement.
{"formula": "WMo3Se8", "space_group": "P-6m2", "property": "effective masses", "method": {"name": "r²SCAN+rVV10 without spin–orbit coupling or phonons, as the bare bands' conductivity masses, averaged over each edge's carriers at 300 K", "program": "The DFT code and BoltzTraP2 26.3.1", "known_error": "In our tests against HSE06 with spin–orbit coupling, r²SCAN's mean masses were 8% off for the electrons of 12 semiconductors and 13% off for the holes of nine, which were mostly too light."}, "notes": ["A carrier's mass is the harmonic mean over directions.", "The distance to the next band is the least at one k-point, among the states within 0.1 eV of the edge.", "A density-of-states mass gives the effective density of states at 300 K, and can lie under the conductivity mass where a band isn't parabolic.", "Spin–orbit coupling on its heavy atoms can change the masses markedly.", "Coordinates of k are in the reciprocal axes of the conventional cell."], "caution": "The crystal's structure or ground state is in some doubt; see the notes after the results.", "structure": {"cell": {"a": 3.304, "c": 26.215}, "sites": [["W", "1a", 0, 0, 0], ["Mo", "1b", 0, 0, 0.5], ["Mo", "2h", "1/3", "2/3", 0.2502], ["Se", "2g", 0, 0, 0.187], ["Se", "2g", 0, 0, 0.3135], ["Se", "2h", "1/3", "2/3", 0.0635], ["Se", "2h", "1/3", "2/3", 0.4368]], "relaxed_in": "r²SCAN+rVV10", "starting_structure": "an ordered model of a disordered alloy, made by putting other elements into a structure from the Materials Project or the Crystallography Open Database and relaxing it with the learned potential PET-OMat"}, "values": {"electron_mass_mₑ": 0.71, "electron_masses_by_direction_mₑ": {"in the ab plane": 0.64, "along c": 0.91}, "electron_density_of_states_mass_mₑ": 2.1, "effective_density_of_conduction_states_at_300_K_per_cm3": 7.6e+19, "conduction_bottom_at": "near k = (0.18, 0.18, 0)", "distance_to_the_next_conduction_band_eV": 0.09, "hole_mass_mₑ": 1.2, "hole_masses_by_direction_mₑ": {"in the ab plane": 0.83, "along c": 5.5}, "hole_density_of_states_mass_mₑ": 1.0, "effective_density_of_valence_states_at_300_K_per_cm3": 2.5e+19, "valence_top_at": "Γ", "distance_to_the_next_valence_band_eV": 0.07}, "ground_state": {"method": "r²SCAN+rVV10", "program": "dft", "energy_above_hull_meV_per_atom": 0, "magnetic_order": "none"}, "notes_on_the_results": {"notes": ["The remaining notes are on the crystal's structure and ground state.", "At its size, the gap in r²SCAN+rVV10 is typically 20 to 40% too narrow, by our tests, and can be under half the real one."]}, "run_times": {"this_property": ["r²SCAN+rVV10 single point with band energies, 5 runs (12 atoms, 200 k-points): from 14 s (bands at 40 k-points) to 35 s (bands at 320 k-points) on 16 vCPUs (AMD EPYC), summing to 1.8 min.", "r²SCAN+rVV10 single point with band energies (12 atoms, 200 k-points, bands at 1 k-point): 20 s on 4 vCPUs (AMD EPYC).", "BoltzTraP2, band interpolation and Boltzmann transport (12 atoms, 7 bands, 267 irreducible k-points): 8 s on 4 vCPUs (AMD EPYC).", "Together these used 31 vCPU-minutes."]}}